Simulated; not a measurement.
{"formula": "ZnGeP2", "space_group": "I-42d", "property": "an insulator's gap by self-consistent GW, the same whatever the starting functional", "method": {"name": "QSGW, starting from the crystal as relaxed in r²SCAN", "program": "VASP 6.6.1; our DFT code", "as_run": ["QSGW, by VASP on top of our DFT code's G₀W₀, on the structure that r²SCAN relaxed in our DFT code, without spin–orbit coupling or phonons. Starting from HSE06, the levels and orbitals are iterated in both G and the screening."], "by_quantity": ["band gap, least direct gap: QSGW"], "in_general": "Quasiparticle self-consistent GW iterates the levels and orbitals until they reproduce themselves, so it doesn't depend on the starting functional. Its screening lacks the attraction between electrons and holes and is too weak, so its gaps were 0.55 eV wider than measured ones on average over 154 crystals (Großmann and colleagues, 2025). Spin–orbit coupling and phonons, which both narrow gaps, are left out. Our DFT code calculates the first step and VASP the further cycles. Our own scripts extrapolate the first step in plane waves and k-points, add the cycles' change, corrected for their coarse mesh, and interpolate onto denser bands."}, "notes": ["QSGW, by VASP on top of our DFT code's G₀W₀, on the structure that r²SCAN relaxed in our DFT code, without spin–orbit coupling or phonons. Starting from HSE06, the levels and orbitals are iterated in both G and the screening."], "structure": {"cell": {"a": 5.447, "c": 10.73}, "sites": [["Zn", "4a", 0, 0, 0], ["Ge", "4b", 0, 0, 0.5], ["P", "8d", 0.2542, 0.25, 0.125]], "relaxed_in": "r²SCAN", "starting_structure": "a measured one from the Crystallography Open Database"}, "values": {"band_gap_by_QSGW_in_eV": 2.24, "least_direct_gap_by_QSGW_in_eV": 2.33}, "notes_on_the_results": {"notes": ["Band gap by QSGW: 2.24 eV, indirect, from Γ to a point near k = (0.14, 0, 1). The least direct gap is 2.33 eV, at Γ. Here k is in the reciprocal axes of the conventional cell.", "Between the two edge states HSE06 gives a gap of 1.90 eV, one step of GW from it gives 2.15 and QSGW gives 2.24."], "on_the_method": {"caveats": ["The numerical error is about ±0.09 eV, its largest part from the first step's extrapolations."], "uncertainty_of_the_calculation": {"band gap": "0.09 eV"}}}, "run_times": {"this_calculation": ["Our DFT code, G₀W₀@HSE06 quasiparticle energies with their ground state (8 atoms, 32 k-points, 397 bands, 100 eV screening cutoff): 4.9 min on 4 vCPUs (Intel Xeon).", "Our DFT code, G₀W₀@HSE06 quasiparticle energies with their ground state (8 atoms, 108 k-points, 397 bands, 100 eV screening cutoff): 9.8 min on 16 vCPUs (Intel Xeon).", "Our DFT code, G₀W₀@r²SCAN quasiparticle energies with their ground state, 4 runs (8 atoms, 4 k-points): from 15 s (397 bands, 100 eV screening cutoff) to 5.2 min (1,559 bands, 260 eV screening cutoff) on 4 vCPUs (Intel Xeon), summing to 8.4 min.", "Our DFT code, r²SCAN single point with band energies, 2 runs (8 atoms, 75 k-points): 3 s (bands at 1 k-point) and 5 s (bands at 22 k-points) on 4 vCPUs (Intel Xeon)."]}}